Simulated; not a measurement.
{"formula": "FeNiGaAl", "space_group": "Pmmm", "property": "plasma frequency and Fermi velocity", "method": {"name": "r²SCAN", "program": "The DFT code and BoltzTraP2 26.3.1", "known_error": "In our tests on 28 metals, its plasma frequencies missed the measured ones by 13% in the median and were mostly too high, most of all in the magnets Fe and FeSn, at 1.7 and 2.6 times the measured."}, "notes": ["BoltzTraP2 interpolated the bands from 2385 irreducible k-points. The sums over the Fermi surface are at 300 K, without spin–orbit coupling. The plasma frequency is Drude's, unscreened. All electrons are taken to have one mean free path λ, which isn't calculated. Correlations that make electrons heavier are left out.", "These are the figures of the magnetic order that is given, and can change much with that order.", "The remaining notes are on the crystal's structure and ground state.", "r²SCAN puts the magnetic metals Cr, Fe and Co too low in energy beside many of their compounds, so one that has been made can seem unstable, most of all where that element is among its competing phases.", "r²SCAN can give a metal moments that are too large, or that the real one lacks, and can choose the wrong order."], "values": {"plasma_frequency_eV": 2.28, "rms_fermi_velocity_1e5_m_per_s": 2.78, "resistivity_times_mean_free_path_1e-16_ohm_m2": 28.7, "lowest_plasma_frequency_eV": 1.86, "highest_plasma_frequency_eV": 2.59, "resistivity_times_mean_free_path_along_best_axis_1e-16_ohm_m2": 22.4, "resistivity_times_mean_free_path_along_worst_axis_1e-16_ohm_m2": 41.4}, "structure": {"cell": {"a": 2.914, "b": 4.061, "c": 4.078}, "sites": [["Fe", "1a", 0, 0, 0], ["Ni", "1g", 0, 0.5, 0.5], ["Ga", "1f", 0.5, 0.5, 0], ["Al", "1d", 0.5, 0, 0.5]], "relaxed_in": "r²SCAN", "starting_structure": "a calculated one from the Alexandria database"}, "ground_state": {"method": "r²SCAN", "program": "dft", "energy_above_hull_meV_per_atom": 61, "magnetic_order": "antiferromagnetic"}, "notes_on_the_results": {"notes": ["The plasma frequency is 2.59 eV along c, 2.33 along a and 1.86 along b, with a root mean square of 2.28. On their own k-mesh, these sums have 0.31 states per eV and atom at the Fermi level.", "The resistivity times λ is 22.4 × 10⁻¹⁶ Ω m² along c, 28.1 along a and 41.4 along b, with a harmonic mean of 28.7."]}, "run_times": {"this_property": ["r²SCAN single point with band energies, 10 runs (8 atoms, 864 k-points, spin-polarised): from 15 s (bands at 135 k-points) to 29 s (bands at 320 k-points) on 16 vCPUs (AMD EPYC), summing to 3.6 min.", "BoltzTraP2, band interpolation and Boltzmann transport, 4 runs (8 atoms, 12 bands): from 7 s (135 irreducible k-points) to 33 s (2,385 irreducible k-points) on 4 vCPUs (AMD EPYC), summing to 57 s.", "Together these used 61 vCPU-minutes."]}}